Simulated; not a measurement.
{"formula": "MnNb4S8", "space_group": "P6_3/mmc", "property": "surface energy and work function", "of": {"face": "(1 0 -1 1)", "terminations": ["half a plane of S, with Mn at 0.22 Å, 2 S at 0.44 Å, 2 S at 1.31 Å and 4 Nb at 1.57 Å beneath it as cut", "half a plane of S, with 2 S at 0.86 Å and 4 Nb at 1.13 Å beneath it as cut"]}, "method": {"name": "r²SCAN on a slab", "program": "dft", "known_error": "In our r²SCAN tests on four faces of Fe and Ni, work functions were 0.25 to 1.0 eV too low, and Fe's mean surface energy matched measurement; other magnets' are untested."}, "notes": ["The slab was started in the crystal's magnetic order, and no other was tried at the face.", "The surface stress is rough: in our test on one face of a metal, it went from 0.8 to 1.9 N/m with the mesh and the thickness.", "The moments are sizes, for each element's outermost atoms, however deep those lie. Each is within a sphere whose radius is about 0.4 of its atom's shortest bond, so a change in that bond at the face changes the value by that alone.", "The cut leaves half of one plane on each side, and a face that ends in a whole plane can have very different values.", "The cut breaks 11.9 Nb–S (2.49 to 2.50 Å), 8.6 Nb–Nb (3.36 to 3.49 Å), 2.2 Mn–S (2.51 Å) and 1.1 Mn–Nb (3.12 Å) bonds per nm², for the two new faces together.", "The slab's two sides differ, so its energy and stress are their means, and any pair of numbers is in the order of the terminations.", "The slab is bare and stoichiometric. A learned potential (PET-OMat) chose its cut and starting positions, from which r²SCAN relaxed it, with its middle held. A reconstruction may have been missed, and no other thickness was tried.", "The remaining notes are on the crystal's structure and ground state.", "Without a U, r²SCAN can turn an insulating sulfide or selenide with moments into a metal, as r²SCAN did GaV₄S₈ in our tests, though most such metals had no gap in HSE06 either.", "r²SCAN can give a metal moments that are too large, or that the real one lacks, and can choose the wrong order."], "caution": "Some of these results are doubtful; see the notes after them.", "values": {"mean_surface_energy_J_per_m2": 0.88, "work_function_eV": [5.44, 5.1], "mean_tensile_surface_stress_averaged_over_directions_N_per_m": 1.1, "outer_atoms_move_out_from_slab_middle_A": [{"S": -0.09}, {"S": 0.54}], "moment_within_spheres_of_topmost_atoms_μB": [{"Mn": 4.28}, {"Mn": 4.11}], "their_moment_within_spheres_in_the_crystal_μB": [{"Mn": 4.08}, {"Mn": 4.08}]}, "structure": {"cell": {"a": 6.714, "c": 12.489}, "sites": [["Mn", "2a", 0, 0, 0], ["Nb", "2b", 0, 0, 0.25], ["Nb", "6h", 0.5064, 1.0128, 0.25], ["S", "4f", "1/3", "2/3", 0.6224], ["S", "12k", 0.168, 0.336, 0.1262]], "relaxed_in": "r²SCAN", "starting_structure": "a measured one from the Crystallography Open Database", "slab": {"atoms": 52, "thickness_A": 10.5, "surface_cell": {"a": 6.71, "b": 14.18, "gamma": 76.3}}}, "ground_state": {"method": "r²SCAN", "program": "dft", "energy_above_hull_meV_per_atom": 0, "magnetic_order": "ferromagnetic"}, "notes_on_the_results": {"notes": ["Relaxing forms new Nb–S bonds of 2.40 Å in place of severed ones.", "It moves S atoms by up to 2.3 Å, so the values are of a face that has rearranged, and may no longer end as it was cut."]}, "run_times": {"this_property": ["The learned potential PET-OMat, first guess at the structure, which DFT may not use (26 atoms): 8 s on 4 vCPUs (AMD EPYC).", "The learned potential PET-OMat, screening and relaxations of candidate slabs, 4 runs: from 69 s (at most 96 atoms, 1 face) to 4.5 min (at most 158 atoms, 9 faces) on 16 vCPUs (AMD EPYC), summing to 8.2 min.", "r²SCAN relaxation in a fixed cell, 4 runs (spin-polarised, cell with vacuum): from 34 s (26 atoms, 36 k-points, 4 steps) to 5.4 min (52 atoms, 18 k-points, 8 steps) on 16 vCPUs (AMD EPYC), summing to 10 min.", "r²SCAN single point, 8 runs (spin-polarised): from 42 s (26 atoms, 81 k-points, cell with vacuum) to 4.8 min (52 atoms, 36 k-points, cell with vacuum) on 16 vCPUs (AMD EPYC), summing to 18 min.", "Together these used 9.8 vCPU-hours.", "These runs were for 4 cuts of its faces together."]}}